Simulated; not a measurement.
{"formula": "CdGa4As4Se", "space_group": "R3m", "property": "barrier to an ion's migration", "of": {"ion": "Cd", "charge": 2, "mechanism": "vacancy", "path": "the easiest"}, "method": {"name": "HSE06 in a supercell, on paths from nudged elastic bands in the learned potential PET-MAD", "program": "The DFT code, with UPET 0.3.1 and ASE 3.30 for the paths", "known_error": "In our tests on 21 barriers of charged defects in insulators, nearly all of them vacancies, HSE06 missed the measured one by 0.16 eV on average and was too low in 17, where r²SCAN missed by 0.13 eV."}, "notes": ["The barrier is the least energy, above the lowest form of one isolated vacancy, at which the hops that were found join into an endless path. The energy to make the vacancy, its binding to other defects, and zero-point motion are left out.", "The potential's own figures, the neighbours at the saddle and the size corrections come from structures that the learned potential PET-MAD relaxed and DFT didn't. The potential was trained on r²SCAN, and has no notion of charge.", "Each energy has its own size correction, for the strain between the defect and its periodic copies, which the potential finds in a cell of 280 atoms. By a sum over point charges, the charge's interaction with its copies makes the barrier too high by about 1.1 eV divided by the static permittivity, which wasn't calculated.", "HSE06 samples the supercell's whole zone with a mesh of 4 k-points.", "The search follows a limited number of forms and hops, and can miss a lower path.", "Fixed settings of the search for hops, unless a run says otherwise: BFGS relaxes the defect's forms to 0.015 eV/Å or for 150 steps, whichever comes first. Each hop is first relaxed halfway along, in up to 5 of the roomiest ways past the atoms in between. Only hops that may bear on a barrier, and a few more, get a band, by one of those ways. Another way gets one only if its middle lies below that band's top, so a lower way can be missed. A band starts with 5 to 9 images between its ends, and has springs of 1 eV/Å² and the improved tangent. FIRE moves it to 0.3 eV/Å or for 25 steps, and then, with its top image climbing and looser limits for the others, to 0.04 eV/Å or for 80 steps. A band that passes a resting place is split there. A top image that hasn't settled is then moved on its own, by BFGS. A hop is given up if its ends relax to other places, if over 0.12 eV/Å is left on its top image, or if an atom jumps over 2.2 Å between images. In a larger cell BFGS relaxes each form and saddle to 0.01 eV/Å or for 110 steps, with a saddle kept from moving along its unstable mode, or along its band if none is found. It counts as lost there if its fastest atom's distance to one of its 4 nearest neighbours changes by over 0.3 Å. Any band still running 120 minutes into the search is stopped, and so is any relaxation at 180 minutes.", "Fixed settings of the denser bands in PET-MAD: up to 12 hops that still have no saddle, and may decide the easiest path or the barrier that was asked for, get such bands from two starts, and keep the lower. Those have 7 to 35 images between their ends, whatever number the run has set, and springs of 5 eV/Å². FIRE moves them whole for up to 250 steps, and only then do their top images climb, by BFGS. They are given up 220 minutes into the search, and in this potential the search's other two limits on time are 180 minutes longer than usual.", "Fixed settings of DFT's correction of a hop: it takes up to 10 quasi-Newton steps, which start from the potential's force constants and move no atom over 0.2 Å. They end once the next is predicted to change the energy by under 0.02 eV, or 0.06 after the last that is allowed, and that change is added. A saddle whose first forces reach 0.15 eV/Å (rms) is also tested by a step off it, if any step is left. HSE06 takes its own such steps after the semilocal functional's, from that one's geometry and force constants wherever it has settled the cell."], "caution": "Some of these results are doubtful; see the notes after them.", "values": {"barrier_eV": 0.84, "path_crosses_the_crystal": "in the ab plane", "hops_calculated_in_DFT": [{"between": "two Cd sites", "length_Å": 4.04, "direction": "along a", "saddle_above_the_lowest_form_eV": 0.84}], "neighbours_of_the_moving_ion": {"at_the_limiting_saddle": "1 Se at 2.52 Å and 2 As at 2.80 Å", "nearest_other_atom_there": "Se at 3.05 Å", "nearest_Se_there_had_they_not_moved": "2.29 Å", "nearest_Se_when_it_is_on_its_lattice_site": "3 at 2.64 Å"}, "size_correction_in_the_barrier_eV": -0.14, "by_the_learned_potential_alone": {"barrier_eV": 0.89, "energies_along_the_limiting_hop_without_size_correction_eV": [0.0, 0.17, 0.55, 0.88, 1.03, 0.91, 0.57, 0.15, 0.0], "limiting_hop_bows_by_Å": 0.7}}, "structure": {"cell": {"a": 4.042, "c": 50.452}, "sites": [["Cd", "3a", 0, 0, 0], ["Ga", "3a", 0, 0, 0.1964], ["Ga", "3a", 0, 0, 0.4004], ["Ga", "3a", 0, 0, 0.5941], ["Ga", "3a", 0, 0, 0.7984], ["As", "3a", 0, 0, 0.0513], ["As", "3a", 0, 0, 0.2453], ["As", "3a", 0, 0, 0.4493], ["As", "3a", 0, 0, 0.8473], ["Se", "3a", 0, 0, 0.6422]], "relaxed_in": "r²SCAN", "starting_structure": "a calculated one from the Materials Project"}, "ground_state": {"method": "r²SCAN", "program": "dft", "energy_above_hull_meV_per_atom": 24, "magnetic_order": "none"}, "notes_on_the_results": {"notes": ["The supercell has 70 atoms and repeats every 10.7 Å, with the crystal's lattice held. The vacancy is made by removing Cd²⁺, against a uniform background charge, so no polaron goes with it. The lattice is r²SCAN's, and HSE06's own could give another barrier. The potential has no notion of charge, so its own energies may be those of another charge.", "For the vacancy and the saddle, DFT's energy is that of a structure which the potential relaxed and DFT didn't, since DFT's forces on it were already small.", "For comparison, r²SCAN by the DFT code puts the limiting saddle 0.80 eV above the same form of the vacancy, with the same correction for the cell's size, where HSE06 has 0.84. r²SCAN's forces were already small for the vacancy and the saddle, which it left as the potential had relaxed them.", "On the vacancy and the saddle as the potential had relaxed them, HSE06 found forces of 0.05 and 0.06 eV/Å (rms), for which the change from relaxing, under 0.02 eV, was only estimated.", "In the supercell the potential has 1.03 eV for the saddle that limits its own easiest path, and on the same structures, with no atom moved, a second potential, PET-OMat, has 0.93 eV.", "The remaining notes are on the crystal's structure and ground state.", "At its size, the gap in r²SCAN is typically 20 to 40% too narrow, by our tests, and can be under half the real one."]}, "run_times": {"this_property": ["HSE06 single point (10 atoms, 49 k-points): 29 s on 16 vCPUs (Intel Xeon).", "HSE06 single point, 2 runs (69 atoms, 4 k-points, charged cell): 83 s to 3.9 min each on 32 vCPUs (Intel Xeon).", "r²SCAN single point, 2 runs: 10 s (10 atoms, 49 k-points) and 38 s (69 atoms, 4 k-points, charged cell) on 4 vCPUs (AMD EPYC).", "r²SCAN single point (69 atoms, 4 k-points, charged cell): 26 s on 16 vCPUs (AMD EPYC).", "The learned potential PET-MAD, relaxations and nudged elastic bands for a vacancy's hops, then single points of the smaller cell in PET-OMat (69 atoms, at least 1 path, minima and saddles relaxed again with 279 atoms): 2.5 min on 16 vCPUs (AMD EPYC).", "The learned potential PET-MAD, finite-difference Hessian to precondition DFT's steps, 2 runs (69 atoms): 37 to 96 s each on 4 vCPUs.", "Together these used 3.9 vCPU-hours."]}}